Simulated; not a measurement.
{"formula": "Tl3Cu3Ta2S8", "space_group": "C2", "property": "point defect", "of": {"defect": "W on Ta's site"}, "method": {"name": "HSE06 supercell at one k-point, with the atoms held where r²SCAN+rVV10 left them after a search in PBEsol, and corrected for its size", "program": "VASP 6.6.1, with our DFT code for the band gap and the permittivities, and pydefect 0.10.1 for the correction"}, "notes": ["Charges from +1 to −3 were calculated, in a supercell of 64 atoms whose images lie 11.7 Å apart. There, at one mean-value k-point, away from Γ, VASP relaxed 23 defect structures with PBEsol, and then, with r²SCAN+rVV10, the best at each charge that the defect held. A relaxation stops, often at its first step in the second functional, once it is predicted to gain under 4 meV more in the first or 8 meV in the second, and that gain is counted. One that runs out of steps may have up to 50 meV left. The size correction (after Kumagai and Oba) uses a static permittivity of 13.4 to 18.8 by axis.", "Where W has a partly filled d or f shell, its levels are less sure, since its structures and spins come from semilocal functionals, and a hybrid too can misplace such a shell.", "Each charge's spin was chosen at a k-point that splits degenerate levels, and in PBEsol unless another came close there, so a higher one may be the true one. Only the nearest neighbours are listed, so longer bonds may be left out.", "In such a compound of Tl, HSE06's gap may be too wide as well as too narrow, and the levels' depths err with it.", "The remaining notes are on the crystal's structure and ground state.", "r²SCAN+rVV10 puts Cu's and Ag's filled d levels too high, so such a compound's gap is typically 0.6 to 1.1 eV too narrow, and can close.", "With spin–orbit coupling a gap in r²SCAN+rVV10 is usually too narrow, so it needn't be nearer the real one than the gap without."], "structure": {"cell": {"a": 19.234, "b": 5.514, "c": 7.237, "beta": 96.31}, "sites": [["Tl", "2a", 0, 0, 0], ["Tl", "4c", 0.1785, 0.5091, 0.2071], ["Cu", "2b", 0, 0.747, 0.5], ["Cu", "4c", 0.1263, 0.2452, 0.6808], ["Ta", "4c", 0.1317, 0.7449, 0.6911], ["S", "4c", 0.0383, 0.5094, 0.7564], ["S", "4c", 0.0945, 0.9798, 0.436], ["S", "4c", 0.1663, 1.0016, 0.9319], ["S", "4c", 0.2191, 0.4918, 0.6293]], "relaxed_in": "r²SCAN+rVV10", "starting_structure": "a calculated one from the Materials Project"}, "values": {"host_band_gap_eV": 2.62, "stable_charges": [1, 0, -1], "transition_levels": [{"charges": "+1/0", "above_valence_band_eV": 1.83, "below_conduction_band_eV": 0.79}, {"charges": "0/-1", "above_valence_band_eV": 2.39, "below_conduction_band_eV": 0.23}]}, "ground_state": {"method": "r²SCAN+rVV10", "program": "our DFT code", "energy_above_hull_meV_per_atom": 0, "magnetic_order": "none"}, "notes_on_the_results": {"notes": ["VASP then ran HSE06 on five of the defect's structures and on the perfect cell, with the atoms held. Those are the states that were stable in r²SCAN or might become so, with any other spin that lay lowest in PBEsol but that neither of the two could hold, and the hybrid hasn't tested any other charge. The valence-band top is the perfect cell's highest level, moved by r²SCAN's step from its k-point to the true top, and the gap of 2.6 eV is HSE06's by our DFT code. These values leave out spin–orbit coupling, which narrows the ground state's gap by 0.22 eV.", "As the Fermi level rises through the gap, the defect's charge goes from +1 to 0, then −1. (+1/0) lies 1.83 eV above the valence-band top and 0.79 eV below the conduction-band bottom. (0/−1) lies 2.39 eV above the valence-band top and 0.23 eV below the conduction-band bottom.", "Counting from the valence-band top, the study from r²SCAN+rVV10's energies, in the same gap, has (+1/0) at 1.69 eV; (0/−1) unsettled at 2.51 eV. That study's energy at a charge of 0 isn't plain r²SCAN's, whose self-interaction tends to spread a carrier. The trapped electron's energy is taken from its orbital, as calculated in the same structure without that carrier.", "At a charge of +1, it has 4 S at 2.20 to 2.25 Å and 3 Cu at 2.71 Å, where Ta had 4 S at 2.27 to 2.31 Å and 3 Cu at 2.76 Å. At a charge of 0, with one unpaired electron and 85% of the atoms' spin on one W, it has 4 S at 2.24 to 2.28 Å and 3 Cu at 2.73 Å, where Ta had 4 S at 2.27 to 2.31 Å and 3 Cu at 2.76 Å. At a charge of −1, with two unpaired electrons and 81% of the atoms' spin on one W, it has 4 S at 2.29 to 2.32 Å and 3 Cu at 2.75 Å, where Ta had 4 S at 2.27 to 2.31 Å and 3 Cu at 2.76 Å.", "With self-interaction taken out, the study in r²SCAN traps an electron 0.93 eV from the conduction-band bottom, at a charge of 0. Methods can differ by half an eV or more on such a carrier, even on one structure."], "on_the_method": {"known_error": "Twenty donors' levels were 0.13 eV from measured ones on average, but the eight deeper than 0.1 eV were 0.3 off and the worst 1.2."}}, "run_times": {"this_property": ["Our DFT code, r²SCAN single point (16 atoms, 30 k-points): 19 s on 4 vCPUs (AMD EPYC).", "Our DFT code, r²SCAN single point (16 atoms, 135 k-points): 12 s on 16 vCPUs (AMD EPYC).", "Our DFT code, r²SCAN single point with band energies, 2 runs (16 atoms, 30 k-points): 11 s (bands at 27 k-points) and 27 s (bands at 79 k-points) on 16 vCPUs (AMD EPYC).", "Our DFT code, HSE06 single point with band energies (16 atoms, 30 k-points, bands at 2 k-points): 3.1 min on 16 vCPUs (Intel Xeon).", "Our DFT code, r²SCAN single point with band energies (16 atoms, 48 k-points, bands at 4 k-points): 36 s on 4 vCPUs (Intel Xeon).", "Our DFT code, r²SCAN DFPT Γ-point phonons, permittivity and Born charges with their ground state (16 atoms, 48 k-points, further k-points of its own for the field's response): 2.4 min on 16 vCPUs (Intel Xeon).", "Our DFT code, r²SCAN DFPT Γ-point phonons with their ground state (16 atoms, 162 k-points): 4.1 min on 16 vCPUs (Intel Xeon).", "pydefect, finite-size charge corrections, 35 runs: 2 to 4 s each on 4 vCPUs, summing to 97 s.", "Its runs, timed or not, include those on the perfect crystal, and the semilocal search for the defect's structures."]}}